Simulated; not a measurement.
{"formula": "TlAgTiF6", "space_group": "P3", "property": "relaxed structure and formation energy", "method": {"name": "r²SCAN", "program": "our DFT code", "known_error": "On oxides and halides in our tests, it missed measured formation enthalpies by 0.07 eV per atom and volumes by 1% on average. Its competing phases and elements may have used any of our builds. Put on one zero, their energies agreed within 0.13 meV per atom in nine of ten, but about one magnetic run in fifty ended in another state."}, "notes": ["The values with spin–orbit coupling rest on a further run, with no atom moved. All the others leave it out. In our tests on six compounds, our DFT code and VASP differed by 0.01 eV per atom on average in the coupling's effect on the formation energy.", "The hull is built from a list of measured and predicted phases of these elements, in the same method. Most of those were relaxed by a learned potential and then loosely by DFT, which in a few left the potential's cell as it was.", "In our tests the cohesive energies of 22 transition metals missed by 0.4 eV per atom on average, and a compound carries its elements' errors in proportion.", "Without spin–orbit coupling, which lowers free atoms of Tl, Pb, Bi and Po, the cohesive energy is too high.", "A label such as F1 counts that element's sites, in the structure's order.", "Our list of phases has no other structure of this formula, so none was compared.", "r²SCAN puts Cu's and Ag's filled d levels too high, so such a compound's gap is typically 1 to 2 eV too narrow, and can close.", "With spin–orbit coupling a gap in r²SCAN is usually too narrow, so it needn't be nearer the real one than the gap without."], "structure": {"cell": {"a": 5.771, "c": 5.048}, "sites": [["Tl", "1a", 0, 0, 0], ["Ag", "1b", "1/3", "2/3", 0.4613], ["Ti", "1c", "2/3", "1/3", 0.6073], ["F", "3d", 0.3711, 0.2671, 0.3932], ["F", "3d", 0.4694, 0.0293, 0.8154]], "relaxed_in": "r²SCAN", "before_relaxation": {"source": "a calculated one from the Alexandria database", "space_group": "P1", "cell": {"a": 5.354, "b": 6.04, "c": 6.074, "alpha": 119.37, "beta": 90.17, "gamma": 90.68}, "sites": [["Tl", "1a", 0, 0, 0], ["Ag", "1a", 0.515, 0.3321, 0.6691], ["Ti", "1a", 0.4838, 0.6643, 0.3353], ["F", "1a", 0.2777, 0.4242, 0.3683], ["F", "1a", 0.2777, 0.6453, 0.0743], ["F", "1a", 0.2972, 0.9388, 0.5846], ["F", "1a", 0.6745, 0.401, 0.0778], ["F", "1a", 0.6894, 0.6589, 0.5911], ["F", "1a", 0.6944, 0.9152, 0.3288]]}}, "values": {"formation_energy_eV_per_atom": -2.775, "energy_above_hull_meV_per_atom": 26, "cohesive_energy_eV_per_atom": 4.43, "band_gap_eV": 3.39, "gap_is_direct": false, "least_direct_gap_eV": 3.47, "density_g_per_cm3": 5.41, "volume_Å3_per_atom": 16.17, "magnetic_order": "none", "formation_energy_with_spin_orbit_eV_per_atom": -2.751, "band_gap_with_spin_orbit_eV": 3.26, "least_direct_gap_with_spin_orbit_eV": 3.34, "dimensions_of_bonding": 3, "is_polar": true, "nearest_neighbours_Å": {"Ti–F": 1.87, "Ag–F": 2.45, "Tl–F": 2.76}, "neighbours": {"Tl": "9 F (3 at 2.76, 3 at 2.79 and 3 at 3.28 Å) [3 more F at 3.61 Å]", "Ag": "6 F (3 at 2.45 and 3 at 2.56 Å)", "Ti": "6 F (3 at 1.87 and 3 at 1.89 Å) [TiF₆ octahedron, angles 85 to 94°]", "F1": "1 Ti at 1.89 Å, 1 Ag at 2.45 Å (Ti–F–Ag 103°) and 1 Tl at 2.76 Å", "F2": "1 Ti at 1.87 Å, 1 Ag at 2.56 Å and 2 Tl at 2.79 and 3.28 Å"}, "shortest_distances_of_other_pairs_Å": {"Ag–Ti": 3.41, "Tl–Ti": 3.88}, "lowest_mixture_of_other_formulas": [{"formula": "Ag2TiF6", "space_group": "P-31m", "share_of_atoms": 0.5, "formation_energy_eV_per_atom": -2.602, "structure_is_by_analogy": true}, {"formula": "Tl2TiF6", "space_group": "P-3m1", "share_of_atoms": 0.5, "formation_energy_eV_per_atom": -2.999, "structure_is_from": "the Materials Project"}], "energy_above_that_mixture_meV_per_atom": 26}, "notes_on_the_results": {"notes": ["DFT reaches this structure both by itself and after a learned potential has taken the relaxation's first steps. No distortion of lower symmetry was looked for, except any that an order of spins or orbitals brings, so the crystal may be unstable against one.", "The crystal's relaxation began in space group P1 with 9 atoms in the primitive cell, and ended within 0.03 Å of the higher symmetry of space group P3.", "Through its 9 F, Tl shares edges with 3 Ag and 3 Ti, and corners with 6 Tl, 3 Ag and 3 Ti. Through its 6 F, Ag shares edges with 3 Tl and 3 Ti, and corners with 3 Tl. Through its 6 F, Ti shares edges with 3 Tl and 3 Ag, and corners with 3 Tl.", "The formation energy is relative to hcp Tl, fcc Ag, ω-Ti (lower in r²SCAN than its usual form) and F₂ molecules.", "No moments survive from a start with parallel spins.", "The band gap is indirect, from a point near k = (0.52, −0.11, 0.25) to A. The least direct gap lies at L. Here k is in the reciprocal axes of the conventional cell."]}, "run_times": {"relaxation_and_ground_state": ["The learned potential PET-MAD, first guess at the structure, which DFT may not use (9 atoms): 19 s on 4 vCPUs (Intel Xeon).", "Our DFT code, r²SCAN single point, 3 runs (9 atoms): from 12 s (48 k-points) to 34 s (64 k-points, spin-polarised) on 4 vCPUs (Intel Xeon), summing to 76 s.", "Our DFT code, r²SCAN relaxation, 3 runs (9 atoms): from 12 s (64 k-points, 2 steps) to 19 s (4×4×4 k-mesh, 11 steps) on 16 vCPUs (Intel Xeon), summing to 43 s.", "Our DFT code, r²SCAN relaxation, 2 runs (9 atoms): 17 s (48 k-points, 3 steps) and 43 s (36 k-points, 9 steps) on 4 vCPUs (Intel Xeon).", "Our DFT code, r²SCAN single point with band energies (9 atoms, 64 k-points, bands at 203 k-points): 6 s on 16 vCPUs (AMD EPYC).", "Our DFT code, r²SCAN single point with band energies, 2 runs (9 atoms, 64 k-points): 20 s (bands at 15 k-points) and 40 s (bands at 96 k-points) on 4 vCPUs (Intel Xeon).", "Our DFT code, r²SCAN+SOC single point with band energies, 2 runs (9 atoms, 48 k-points): 6 s (bands at 14 k-points) and 17 s (with a search for the band edges over many further k-points) on 16 vCPUs.", "Together these used 34 vCPU-minutes."]}}